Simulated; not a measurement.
{"what": "The passage of one Ru atom through graphene with a single C vacancy, at 4% biaxial tension.", "series": ["Metals through graphene with a single C vacancy, at 4% biaxial tension (the metal changes)", "Ru through graphene with a single C vacancy, under biaxial tension (the strain changes)"], "method": "Plane-wave PAW DFT in our DFT code, with a smooth cutoff about 450 eV, Gaussian smearing of 0.05 eV, a dipole correction and a search for lower electronic states at each minimum and top. Structures, and every value that names no other method, are from r²SCAN+rVV10 on a shifted 2×2 k-mesh, at its own lattice constant. The values of HSE06+rVV10, rev-vdW-DF2, RPBE are single points at those structures, and not their own minima or saddles. HSE06's rVV10 has our DFT code's own fitted damping. RPBE has no dispersion. Each value under energies includes the change that r²SCAN+rVV10 gave on a shifted 4×4 k-mesh. The periodic cell is neutral, with one guest, and the sheet free-standing, with no substrate, metal film or field. Energies are static, with no zero-point or thermal terms, and with collinear spin and no spin–orbit coupling.", "search": "The learned potential PET-MAD-S 1.6 proposed the structures: it dropped the atom on up to ten spots of each face (or of one, where they're alike) and put it at 16 random places in the sheet, all within 2.3 Å of the defect's middle, and relaxed 9 ways through, of which 1 had its minima relaxed in DFT. The minima and tops given here were then relaxed in r²SCAN+rVV10, with every atom free and the cell fixed, the tops by a climbing elastic band. The atom was also dropped into the widest channel in r²SCAN+rVV10 itself. The path is the lowest over all those hops, which may be joined through copies by symmetry. Hops that looked far lower than the highest weren't climbed. No path was tried on which the atom stays behind in place of one of the sheet's, so a lower route may exist.", "lab_check": "The barriers are unchecked, as we found no measured one for a metal's passage through a known opening. Against related measurements, mostly on supported sheets or bulk crystals, r²SCAN+rVV10 missed two of our marks. Taking a top under the free atom's energy plus 0.3 eV as passable, it gave 4 of 5 reported outcomes (3 of them inferred with DFT's help), but not the only one that was blocked, Au at bilayer silica. For K on graphene it gave a binding 46% (0.46 eV) stronger, and a height just over 7% lower, than those on graphite, against marks of 25% and 7%. It met our marks on 6 bond lengths in graphene's holes (1.2% off on average; 4 are EXAFS fits of N-doped carbon powders) and on adatoms' sites and magnetism (5 of 6 right, but not Co's site).", "known_errors": "The search can miss a lower path or minimum. A second one, with other random starts and twice the effort, moved 5 of 58 random cases' barriers by over 0.1 eV: one down by 0.4 eV (53%), and four up by 8 to 14%. Another learned potential led DFT to a barrier over 0.1 eV lower in 2 of 27 (by 4 to 5%), and to such a deeper minimum in 1 of 28 (by 7% of its binding). Cells about twice as large moved 10 barriers by 0.05 eV on average (1.5% of their mean, but 45% of the smallest), and their binding energies by up to 7%, though the cases that depend most on the k-mesh weren't among them. In 4 cases VASP, on the same structures, differed by up to 0.02 eV in the barrier (at most 8%) and up to 0.13 eV in the binding energy (29% of that one).", "definitions": "A minimum counts if the guest has pulled none of the sheet's atoms from its place and lies within 3.1 Å of the defect's axis, or else only where no other was found. A landing is the lowest such one that an atom dropped from that side relaxed into, which can lie within the sheet, or at which the proposed paths stopped at over 0.5 Å from the middle on that side, if the way from there has the same top. A barrier is the path's top over that landing, so it leaves out the energy to get away again afterwards. The binding energy is the free atom's and the empty sheet's, less that of the deepest minimum that counts, which needn't lie on the path. A height is over the sheet's middle plane, as that lies about the atom. The solid metal is hcp Ru.", "empty_sheet": {"cell": "C71", "unstrained_lattice_constant_A": 2.455, "faces_are_alike": true, "widest_straight_channel_radius_to_the_nuclei_A": 1.65, "buckling_A": 0.0, "cell_moment_muB": {"r²SCAN+rVV10": 2.0, "HSE06+rVV10": 2.0, "rev-vdW-DF2": 2.0, "RPBE": 2.0}, "work_function_of_the_upper_face_eV": 4.64, "about": "This is the lowest form that was found from starts near the plain cut. One whose atoms have hopped to other sites could be lower.", "largest_move_as_the_opening_relaxed_A": 0.21}, "free_atom_moment_muB": {"r²SCAN+rVV10": 4.0, "HSE06+rVV10": 4.0, "rev-vdW-DF2": 4.0, "RPBE": 4.0}, "outcome": "In r²SCAN+rVV10 the opening holds the atom 7.3 eV more tightly than the perfect sheet does, so getting away costs more than passing.", "energies": {"barrier_from_above_eV": {"r²SCAN+rVV10": 2.1, "HSE06+rVV10": 2.14, "rev-vdW-DF2": 2.34, "RPBE": 2.49}, "binding_energy_eV": {"r²SCAN+rVV10": 9.27, "HSE06+rVV10": 9.18, "rev-vdW-DF2": 9.95, "RPBE": 8.89}, "top_over_the_free_atom_eV": {"r²SCAN+rVV10": -7.16, "HSE06+rVV10": -7.04, "rev-vdW-DF2": -7.62, "RPBE": -6.39}, "deepest_minimum_over_the_solid_metal_eV": {"r²SCAN+rVV10": -2.59}, "top_over_the_solid_metal_eV": {"r²SCAN+rVV10": -0.49}, "deepest_minimum_over_an_adatom_on_the_perfect_sheet_eV": {"r²SCAN+rVV10": -7.31, "HSE06+rVV10": -7.3, "rev-vdW-DF2": -7.64, "RPBE": -7.46}, "top_over_an_adatom_on_the_perfect_sheet_eV": {"r²SCAN+rVV10": -5.2, "HSE06+rVV10": -5.17, "rev-vdW-DF2": -5.3, "RPBE": -4.96}}, "agreement": {"barrier_from_above": "The 4 functionals span 0.39 eV (19% of r²SCAN+rVV10's value), and agree on the sign.", "binding_energy": "The 4 functionals span 1.06 eV (11% of r²SCAN+rVV10's value), and agree on the sign.", "top_over_the_free_atom": "The 4 functionals span 1.23 eV (17% of r²SCAN+rVV10's value), and agree on the sign."}, "rates": {"about": "log₁₀ of the passages a second of an atom at the upper landing, by Arrhenius's law with an assumed, and not calculated, attempt frequency of 10¹³ per second. It leaves out getting away on the far side, and the atom's leaving by easier ways.", "at_100_C": {"r²SCAN+rVV10": -15.4, "HSE06+rVV10": -15.9, "rev-vdW-DF2": -18.6, "RPBE": -20.6, "spread_in_decades": 5.3}, "at_400_C": {"r²SCAN+rVV10": -2.7, "HSE06+rVV10": -3.0, "rev-vdW-DF2": -4.5, "RPBE": -5.6, "spread_in_decades": 2.9}}, "landing_from_above": {"height_A": 1.03, "nearest_neighbours_A": {"C": [1.88, 1.88, 1.88]}, "guest_hirshfeld_moment_muB": 0.0, "guest_bader_charge_e": 0.67, "largest_move_of_a_sheet_atom_A": 0.27, "cell_moment_muB": {"r²SCAN+rVV10": 0.0, "HSE06+rVV10": 0.0, "rev-vdW-DF2": 0.0, "RPBE": 0.0}, "work_function_of_the_upper_face_eV": 4.24}, "top_of_the_path": {"height_A": -0.0, "nearest_neighbours_A": {"C": [1.8, 1.81, 1.81]}, "guest_hirshfeld_moment_muB": 0.91, "guest_bader_charge_e": 0.7, "largest_move_of_a_sheet_atom_A": 0.17, "cell_moment_muB": {"r²SCAN+rVV10": 1.01, "HSE06+rVV10": 1.0, "rev-vdW-DF2": 1.0, "RPBE": 1.01}, "about_the_moments": "On the finer k-mesh r²SCAN+rVV10 gives the cell 1.43 μB, so these moments, and the splitting of any levels, come partly from the coarser one.", "work_function_of_the_upper_face_eV": 4.79, "energy_of_bending_the_sheet_alone_eV": 0.67}, "path": {"about": "From above to below, in r²SCAN+rVV10, without the finer mesh. Energies count from the landing from above, and the images' include the smearing's entropy.", "steps": [{"minimum_eV": 0.0, "height_A": 1.03, "nearest_neighbours_A": {"C": [1.88, 1.88, 1.88]}}, {"hop": "climbed", "top_eV": 2.12, "images_height_A": [1.03, 0.81, -0.0, -0.82, -1.03], "images_eV": [0.0, 0.27, 2.12, 0.27, 0.0], "images_cell_moment_muB": [0.0, 0.0, 1.0, 0.0, 0.0]}, {"minimum_eV": 0.0, "height_A": -1.03, "nearest_neighbours_A": {"C": [1.88, 1.88, 1.88]}}], "crosses_this_far_from_the_axis_A": 0.0}, "structures": {"about": "Cartesian positions in Å, from r²SCAN+rVV10, of the guest and of 24 of the sheet's atoms about its way.", "cell": [[15.318, 0.0, 0.0], [-7.659, 13.265, 0.0], [0.0, 0.0, 14.0]], "empty": ["C 1.42 -0.82 0.00", "C -1.27 2.25 0.00", "C 0.03 1.68 0.00", "C -1.28 3.72 0.00", "C 1.29 -2.23 0.00", "C 2.57 -2.97 0.00", "C 2.57 0.00 0.00", "C 3.85 -0.74 0.00", "C 1.30 2.27 0.00", "C 2.57 1.50 0.00", "C 0.00 4.45 0.00", "C 1.30 3.74 0.00", "C 3.84 -2.22 0.00", "C 3.83 2.22 0.00", "C -3.86 -0.76 0.00", "C -3.85 -2.23 0.00", "C -2.59 -2.99 0.00", "C -2.58 -0.03 0.00", "C -1.44 -0.87 0.00", "C -3.82 2.20 0.00", "C -2.55 1.47 0.00", "C 0.00 -4.43 0.00", "C -1.32 -2.26 0.00", "C -0.01 -2.98 0.00"], "landing_from_above": ["Ru 0.00 0.00 1.16", "C 1.43 -0.83 0.26", "C -1.30 2.28 0.09", "C 0.00 1.65 0.26", "C -1.29 3.73 0.00", "C 1.33 -2.26 0.09", "C 2.58 -2.98 0.00", "C 2.62 -0.02 0.08", "C 3.88 -0.75 -0.01", "C 1.30 2.28 0.08", "C 2.57 1.48 0.07", "C 0.00 4.45 -0.01", "C 1.29 3.73 0.00", "C 3.86 -2.23 -0.01", "C 3.84 2.21 0.00", "C -3.88 -0.75 0.00", "C -3.86 -2.23 -0.01", "C -2.58 -2.98 0.00", "C -2.62 -0.02 0.09", "C -1.43 -0.83 0.27", "C -3.84 2.22 0.01", "C -2.57 1.49 0.08", "C 0.00 -4.43 0.01", "C -1.33 -2.26 0.09", "C 0.00 -2.97 0.08"], "top_of_the_path": ["Ru 0.01 0.00 0.00", "C 1.56 -0.90 0.00", "C -1.32 2.33 0.00", "C 0.00 1.80 0.00", "C -1.31 3.77 0.00", "C 1.36 -2.32 0.00", "C 2.61 -3.02 0.00", "C 2.68 -0.02 0.00", "C 3.92 -0.75 0.00", "C 1.32 2.33 0.00", "C 2.59 1.50 0.00", "C 0.00 4.48 0.00", "C 1.31 3.77 0.00", "C 3.88 -2.24 0.00", "C 3.85 2.22 0.00", "C -3.92 -0.75 0.00", "C -3.88 -2.24 0.00", "C -2.61 -3.02 0.00", "C -2.68 -0.02 0.00", "C -1.56 -0.90 0.00", "C -3.85 2.22 0.00", "C -2.59 1.50 0.00", "C 0.00 -4.44 0.00", "C -1.36 -2.31 0.00", "C 0.00 -3.00 0.00"]}, "run_times": ["relaxation with r²SCAN+rVV10 in our DFT code (2 atoms): 4 s on 8 vCPUs (AMD EPYC).", "starting structures, relaxed by the learned potential PET-MAD-S 1.6 (71 atoms): 55 s on 4 vCPUs (AMD EPYC).", "r²SCAN+rVV10 relaxations in our DFT code, with searches for lower electronic states, 17 runs (71 to 72 atoms): 135 to 329 s each on 16 vCPUs (AMD EPYC, Intel Xeon).", "a search for resting places and paths, by the learned potential PET-MAD-S 1.6 (72 atoms): 265 s on 8 vCPUs (Intel Xeon).", "r²SCAN+rVV10 climbing elastic band in our DFT code, with a search for lower electronic states at its top, 2 runs (72 atoms): 1,033 to 1,313 s each on 16 vCPUs (AMD EPYC).", "single points in our DFT code, with searches for lower electronic states, by r²SCAN+rVV10, rev-vdW-DF2, RPBE, 4 runs (1 to 72 atoms): 30 to 703 s each on 16 vCPUs (AMD EPYC).", "HSE06+rVV10 single point in our DFT code, started from r²SCAN+rVV10's, with searches for lower electronic states, 4 runs (1 to 72 atoms): 26 to 33 s each on one H200.", "single points in our DFT code, with searches for lower electronic states, by r²SCAN+rVV10 (71 atoms): 150 s on 16 vCPUs (AMD EPYC).", "r²SCAN+rVV10 relaxation of the solid metal in our DFT code (2 atoms): 10 s on 8 vCPUs (AMD EPYC)."]}